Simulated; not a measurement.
{"formula": "RbLaCdCl6", "space_group": "P-31c", "property": "relaxed structure and formation energy", "method": {"name": "r²SCAN+rVV10", "program": "dft"}, "notes": ["A learned potential took the relaxation's first steps, and DFT finished it. No distortion of lower symmetry was looked for, except any that an order of spins or orbitals brings, so the crystal may be unstable against one.", "The hull is built from a list of measured and predicted phases of these elements, in the same method. Most of those were relaxed by a learned potential and then loosely by DFT, which in a few left the potential's cell as it was.", "The formation energy is relative to bcc Rb, double hcp La, hcp Cd and Cl₂ molecules.", "Our list of phases has no other structure of this formula, so none was compared.", "The gap of a halide in r²SCAN+rVV10 is typically 25 to 35% too narrow, by our tests."], "structure": {"cell": {"a": 7.09, "c": 13.617}, "sites": [["Rb", "2b", 0, 0, 0], ["La", "2c", "1/3", "2/3", 0.25], ["Cd", "2d", "2/3", "1/3", 0.25], ["Cl", "12i", 0.0171, 0.3823, 0.6364]], "relaxed_in": "r²SCAN+rVV10", "before_relaxation": {"source": "a calculated one from the Alexandria database", "space_group": "P-31c", "cell": {"a": 7.16, "c": 14.415}, "sites": [["Rb", "2b", 0, 0, 0], ["La", "2c", "1/3", "2/3", 0.25], ["Cd", "2d", "2/3", "1/3", 0.25], ["Cl", "12i", 0.0137, 0.3808, 0.6419]]}}, "values": {"formation_energy_eV_per_atom": -2.205, "energy_above_hull_meV_per_atom": 87, "cohesive_energy_eV_per_atom": 3.79, "band_gap_eV": 4.87, "gap_is_direct": true, "least_direct_gap_eV": 4.87, "density_g_per_cm3": 3.08, "volume_Å3_per_atom": 32.93, "magnetic_order": "none", "dimensions_of_bonding": 3, "is_polar": false, "nearest_neighbours_Å": {"Cd–Cl": 2.64, "La–Cl": 2.8, "Rb–Cl": 3.24}, "neighbours": {"Rb": "6 Cl at 3.24 Å [RbCl₆ octahedron]", "La": "6 Cl at 2.80 Å [LaCl₆ octahedron, angles 79 to 97°]", "Cd": "6 Cl at 2.64 Å [CdCl₆ octahedron, angles 85 to 97°]", "Cl": "1 Cd at 2.64 Å, 1 La at 2.80 Å and 1 Rb at 3.24 Å"}, "lowest_mixture_of_other_formulas": [{"formula": "RbCdCl3", "space_group": "Pnma", "share_of_atoms": 0.556, "formation_energy_eV_per_atom": -1.829, "structure_is_from": "the Materials Project"}, {"formula": "LaCl3", "space_group": "P6_3/m", "share_of_atoms": 0.444, "formation_energy_eV_per_atom": -2.871, "structure_is_from": "the Materials Project"}], "energy_above_that_mixture_meV_per_atom": 87}, "notes_on_the_results": {"notes": ["Through its 6 Cl, La shares edges with 3 Cd. Through its 6 Cl, Cd shares edges with 3 La. That count leaves out Rb.", "No moments survive from a start with parallel spins.", "The band gap is direct, at Γ."], "on_the_method": {"known_error": "On compounds with a large volume per atom in our tests, it missed measured formation enthalpies by 0.06 eV per atom and volumes by 1.7% on average. Its competing phases and elements may have used any of our builds. Put on one zero, their energies agreed within 0.13 meV per atom in nine of ten, but about one magnetic run in fifty ended in another state."}}, "run_times": {"relaxation_and_ground_state": ["The learned potential PET-MAD, first guess at the structure, which DFT may not use (18 atoms): 15 s on 4 vCPUs (AMD EPYC).", "r²SCAN+rVV10 single point, 2 runs (18 atoms): 5 s (75 k-points) and 7 s (32 k-points, spin-polarised) on 16 vCPUs (Intel Xeon).", "r²SCAN+rVV10 relaxation (18 atoms, 32 k-points, 7 steps): 12 s on 16 vCPUs (Intel Xeon).", "r²SCAN+rVV10 single point with band energies (18 atoms, 32 k-points, bands at 28 k-points): 11 s on 16 vCPUs (Intel Xeon).", "r²SCAN+rVV10 single point with band energies (18 atoms, 32 k-points, bands at 3 k-points): 18 s on 4 vCPUs (Intel Xeon).", "Together these used 12 vCPU-minutes."]}}